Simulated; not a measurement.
{"formula": "Mn2PtTe6", "space_group": "P-31m", "property": "orbital make-up of the electronic states", "method": {"name": "r²SCAN+rVV10, with Löwdin's projections of the states", "program": "our DFT code", "known_error": "In our tests on 61 crystals, our DFT code and VASP agreed within 0.05 eV on a centre and 1 point on a share nine times in ten, but another choice of orbitals often changes a share by 10 to 60% of itself, and typically moves a centre by 0.1 eV, or by 0.3 for an early metal's d and 0.7 for a metal's p."}, "notes": ["Our DFT code projects the states on free atoms' orbitals, made orthogonal by Löwdin's method, and our own script averages over energy, so counts and shares are approximate.", "A shell's centre is the mean energy of the middle 80% of its filled states, over all its element's atoms, and its marks are the means around their 10% and 90% points. Its count includes its share of the bonds, so a formally empty shell has one too.", "Energies are from the Fermi level, and states are counted down to −12 eV, or −17 for Te 5s and Te 5p. A shell may have gaps between its marks, so its centre is a mean and needn't be a level. Weight in a distant band can pull a mark far out, and the centre too.", "Densities of states are of both spins, and are converged to about 5%, except beside narrow peaks and in dips. Those at the Fermi level are averaged over about 0.1 eV, so beside a steep edge they take in its tail.", "The rest of the states lies in shells that aren't named, such as most elements' outer s, or in no orbital, as between the atoms. Most metals' empty p shells aren't projected on, so their neighbours' counts and shares take in part of that weight.", "These states are calculated without spin–orbit coupling, which would split Pt 5d and Te 5p.", "The remaining notes are on the crystal's structure and ground state.", "r²SCAN+rVV10 can give a metal moments that are too large, or that the real one lacks, and can choose the wrong order."], "structure": {"cell": {"a": 6.888, "c": 5.726}, "sites": [["Mn", "2c", "1/3", "2/3", 0], ["Pt", "1a", 0, 0, 0], ["Te", "6k", 0.3302, 0, 0.2535]], "relaxed_in": "r²SCAN+rVV10", "starting_structure": "a calculated one from the Alexandria database"}, "values": {"filled_shells": {"Mn 3d": {"electrons_per_atom": 5.5, "centre_eV": -3.42, "lower_mark_eV": -4.6, "upper_mark_eV": -1.7}, "Pt 5d": {"electrons_per_atom": 8.9, "centre_eV": -4.15, "lower_mark_eV": -5.7, "upper_mark_eV": -2.2}, "Te 5s": {"electrons_per_atom": 1.9, "centre_eV": -11.55, "lower_mark_eV": -12.6, "upper_mark_eV": -7.7}, "Te 5p": {"electrons_per_atom": 4.3, "centre_eV": -3.14, "lower_mark_eV": -5.6, "upper_mark_eV": -0.9}}, "states_at_the_fermi_level_per_eV_per_atom": 0.38, "mean_states_per_eV_per_atom_in_ranges_from_the_fermi_level": {"−1.5 to 0 eV": 0.51, "−0.3 to 0 eV": 0.34, "0 to 0.3 eV": 0.33, "0 to 1.5 eV": 0.6}, "shares_at_the_fermi_level_percent": {"Te 5p": 74, "Mn 3d": 15, "Pt 5d": 4, "Te 5s": 2, "the rest": 4}, "states_at_the_fermi_level_per_eV_per_atom_of_its_element": {"Mn 3d": 0.26, "Pt 5d": 0.15, "Te 5s": 0.014, "Te 5p": 0.42}}, "ground_state": {"method": "r²SCAN+rVV10", "program": "our DFT code", "energy_above_hull_meV_per_atom": 28, "magnetic_order": "ferromagnetic"}, "notes_on_the_results": {"notes": ["Within 1.5 eV of the Fermi level the density of states, per eV and atom and averaged over about 0.1 eV, is highest (0.91) at +1.35 eV. Within 1.5 eV of the Fermi level it is lowest (0.31) at +0.20 eV."]}, "run_times": {"this_property": ["Our DFT code, r²SCAN+rVV10 single point with density of states (9 atoms, 6×6×6 k-mesh, 1,452-point k-mesh for the density of states, spin-polarised): 54 s on 16 vCPUs (AMD EPYC)."]}}